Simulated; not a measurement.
{"formula": "Ba2SeS", "space_group": "R-3m", "property": "point defect", "of": {"defect": "F on Se's site"}, "method": {"name": "r²SCAN+rVV10 supercell at one k-point, searched from several starting structures in PBEsol, corrected for its size, and set against HSE06's band edges", "program": "VASP 6.6.1, with our DFT code for the band edges and the permittivity, and pydefect 0.10.1 for the correction"}, "notes": ["Charges from +1 to −1 were calculated, in a supercell of 48 atoms whose images lie 12.2 Å apart. There, at one mean-value k-point, away from Γ, VASP relaxed ten defect structures with PBEsol, and then, with r²SCAN+rVV10, the best at each charge that the defect held. A relaxation stops, often at its first step in the second functional, once it is predicted to gain under 4 meV more in the first or 8 meV in the second, and that gain is counted. One that runs out of steps may have up to 50 meV left. The size correction (after Kumagai and Oba) uses a static permittivity of 12.3 to 12.4 by axis.", "The remaining notes are on the crystal's structure and ground state.", "The gap in r²SCAN+rVV10 is typically 20 to 30% too narrow, by our tests."], "caution": "Some of these results are doubtful; see the notes after them.", "structure": {"cell": {"a": 4.595, "c": 22.526}, "sites": [["Ba", "6c", 0, 0, 0.2473], ["Se", "3a", 0, 0, 0], ["S", "3b", 0, 0, 0.5]], "relaxed_in": "r²SCAN+rVV10", "starting_structure": "a calculated one from the Alexandria database"}, "values": {"host_band_gap_eV": 2.9, "stable_charges": [1, 0], "further_charges_may_be_stable": true, "transition_levels": [{"charges": "+1/0", "above_valence_band_eV": 2.87, "below_conduction_band_eV": 0.04, "kind": "shallow donor"}], "formation_energy_with_fermi_level_at_valence_band_top_eV": {"+1": -2.05, "0": 0.81}, "formation_energy_with_fermi_level_in_mid_gap_eV": -0.6, "growth_for_these_energies": {"favours_the_defect": "most", "chemical_potentials_from_elements_at_0_K_eV": {"F": -6.33, "Se": -4.79}, "in_equilibrium_with": ["elemental Ba", "solid BaSe from the Materials Project", "solid BaF₂ from the Materials Project"]}}, "ground_state": {"method": "r²SCAN+rVV10", "program": "our DFT code", "energy_above_hull_meV_per_atom": 4, "magnetic_order": "none"}, "notes_on_the_results": {"notes": ["Aligned by the mean electrostatic potential, HSE06's valence-band top lies 0.35 eV below r²SCAN+rVV10's, and its conduction-band bottom 0.28 eV above r²SCAN+rVV10's, whose gap is 2.27 eV with the supercell's settings. Unless it is said below, a deep level stays put while those edges move, so its depth changes by that edge's shift.", "The level (+1/0) is shallow: no deeper state of its electron was found by a search that began in PBEsol, and a hydrogen-like model with a calculated band mass of 0.41 free-electron masses binds it by roughly 0.036 eV.", "At a charge of +1, it has 3 Ba at 2.73 Å, where Se had 6 Ba at 3.29 Å (of which 3 Ba are now 4.01 Å away), and lies 0.9 Å off the site.", "These energies put the crystal 4 meV per atom above its competing phases of other formulas, which is within the functional's error, so it is taken as level with them, which narrows the chemical potentials' range or fixes them.", "At a charge of −1 the extra electrons spread widely from each of the search's usual starting structures that settled in PBEsol, whose conduction band lies too low. So three distorted starting structures were relaxed again at a k-point where that band lies 0.28 eV higher. None gave a settled structure with those electrons localised in the gap. A DX centre isn't ruled out.", "F₂ is taken as no richer than at 1000 K and 1 bar, and all else is at 0 K. With the Fermi level less than 2.05 eV above the valence-band top its energy is below zero, so it would form until it had pushed the Fermi level back.", "Only the nearest neighbours are listed, so longer bonds may be left out. HSE06 often makes so wide a gap too narrow, by a few tenths of an eV or, in the widest, by over 2 eV, so levels may lie further from one edge or both than is given, and one just inside the true gap may be missed. The edges' error also passes into the formation energies of charged states, and of those with a shallow or localised carrier."], "on_the_method": {"known_error": "Twenty donors' levels were 0.15 eV from measured ones on average, but the seven deeper than 0.1 eV were 0.4 off and the worst 1.4; formation energies were 0.5 eV off for Schottky and Frenkel pairs, nearly all in halides, and a like calculation of neutral oxygen vacancies was 0.8 eV off."}}, "run_times": {"this_property": ["Our DFT code, r²SCAN single point, 2 runs (4 atoms): 4 s (64 k-points) and 5 s (256 k-points) on 4 vCPUs (AMD EPYC).", "Our DFT code, r²SCAN single point with band energies, 2 runs (4 atoms, 64 k-points): 5 s (bands at 9 k-points) and 6 s (bands at 48 k-points) on 4 vCPUs (AMD EPYC).", "Our DFT code, HSE06 single point (4 atoms, 64 k-points): 10 s on 16 vCPUs (Intel Xeon).", "Our DFT code, r²SCAN single point with band energies (4 atoms, 196 k-points, bands at 4 k-points): 10 s on 4 vCPUs (Intel Xeon).", "Our DFT code, r²SCAN DFPT Γ-point phonons, permittivity and Born charges with their ground state (4 atoms, 108 k-points, further k-points of its own for the field's response): 57 s on 4 vCPUs (Intel Xeon).", "pydefect, finite-size charge corrections, 8 runs: 2 s each on 4 vCPUs (AMD EPYC), summing to 16 s.", "Its runs, timed or not, include those on the perfect crystal, and any on an element, but not those behind its hull of competing phases."]}}